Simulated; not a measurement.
{"formula": "Rb3NaCe2S6", "space_group": "C2/m", "property": "Bader charges", "method": {"name": "r²SCAN+rVV10, with Bader's analysis of the density", "program": "our DFT code", "known_error": "In our tests on over 100 crystals, our DFT code's and VASP's mean charges of an element differed by 0.01 e in the median, and by about 0.3 e at most, in perchlorates, where our DFT code's match a calculation with all the electrons."}, "notes": ["A Bader charge is not an oxidation state: in a salt it's usually smaller, and in an alloy it also counts how the atoms share the space.", "Our own script averages the atoms' charges, and gives any maximum of the density on a bond between two like atoms of a non-metal or metalloid to those atoms.", "The remaining notes are on the crystal's structure and ground state.", "r²SCAN leaves the 4f electron of trivalent Ce at the Fermi level, which can make an insulator a metal. A partly filled 4f shell has several states in r²SCAN, and a calculation can end in one that is up to 0.1 eV per atom above the lowest.", "The gap in r²SCAN+rVV10 is typically 20 to 30% too narrow, by our tests."], "caution": "The crystal's structure or ground state is in some doubt; see the notes after the results.", "structure": {"cell": {"a": 7.185, "b": 12.437, "c": 7.908, "beta": 107.41}, "sites": [["Rb", "2a", 0, 0, 0], ["Rb", "4g", 0, 0.3439, 0], ["Na", "2d", 0, 0.5, 0.5], ["Ce", "4h", 0, 0.1674, 0.5], ["S", "4i", 0.2081, 0, 0.6915], ["S", "8j", 0.245, 0.3207, 0.6976]], "relaxed_in": "r²SCAN+rVV10", "starting_structure": "a calculated one from the Alexandria database"}, "values": {"mean_charges_e": {"Rb": 0.8, "Na": 0.87, "Ce": 1.98, "S": -1.2}, "mean_basin_volumes_Å3": {"Rb": 27.8, "Na": 9.7, "Ce": 18.7, "S": 34.4}}, "ground_state": {"method": "r²SCAN+rVV10", "program": "our DFT code", "energy_above_hull_meV_per_atom": 0, "magnetic_order": "none"}, "notes_on_the_results": {"notes": ["The remaining notes are on the crystal's structure and ground state.", "Its Ce comes out tetravalent, with no moment, which is doubtful in a compound without N, O, F or Cl: in our tests Ce was trivalent in all 30 such compounds that had a gap and a measured structure, though most of their formulas ask for that. So the real crystal, if it exists, may have moments on Ce, and then a narrower gap or none, whatever the method's usual error."]}, "run_times": {"this_property": ["Our DFT code, r²SCAN+rVV10 single point with Bader charges (12 atoms, 135 k-points): 13 s on 16 vCPUs (AMD EPYC)."]}}